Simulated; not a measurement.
{"formula": "Li4NiWO6", "space_group": "C2", "property": "orbital make-up of the electronic states", "method": {"name": "r²SCAN+U (U = 2.4 eV on Ni and 3 eV on W), with Löwdin's projections of the states", "program": "our DFT code", "known_error": "In our tests on eleven compounds of Cr to Ni, VASP's U, which acts on other orbitals than our DFT code's, gave the d states 1 to 9 points more of the valence edge, in one made the lowest empty state another band's, and moved the d states' centre up by up to 0.4 eV and the anion's p down by up to 0.6 in the five where those were compared, while another choice of orbitals often changes a share by 10 to 60% of itself."}, "notes": ["Our DFT code projects the states on free atoms' orbitals, made orthogonal by Löwdin's method, and our own script averages over energy, so counts and shares are approximate.", "A shell's centre is the mean energy of the middle 80% of its filled states, over all its element's atoms, and its marks are the means around their 10% and 90% points. Its count includes its share of the bonds, so a formally empty shell has one too.", "What a shell has below the lowest energy that is counted, as in the 2s bands of N, O and F, is left out, so its count can be short.", "Energies are from the valence-band top, and states are counted down to −12 eV. A shell may have gaps between its marks, so its centre is a mean and needn't be a level. Weight in a distant band can pull a mark far out, and the centre too.", "The U lowers the filled states of the shell that it acts on and raises the empty ones, so these figures depend on its size.", "The shares of the highest filled and the lowest empty state are means over any states that are degenerate with them. Those within 0.3 eV can differ, since a flatter band nearby can outweigh that state.", "The rest of the states lies in shells that aren't named, such as most elements' outer s, or in no orbital, as between the atoms. Most metals' empty p shells aren't projected on, so their neighbours' counts and shares take in part of that weight.", "These states are calculated without spin–orbit coupling, which would split W 5d.", "The remaining notes are on the crystal's structure and ground state.", "In our tests on oxides of divalent Mn or Ni, the gap in r²SCAN with a U was mostly too narrow, by up to 1.8 eV.", "r²SCAN+U can choose the wrong magnetic order, or give one to a crystal that really has none."], "caution": "The crystal's structure or ground state is in some doubt; see the notes after the results.", "values": {"filled_shells": {"Ni 3d": {"electrons_per_atom": 8.2, "centre_eV": -2.6, "lower_mark_eV": -5.2, "upper_mark_eV": -0.7}, "W 5d": {"electrons_per_atom": 3.0, "centre_eV": -4.97, "lower_mark_eV": -5.7, "upper_mark_eV": -3.0}, "O 2p": {"electrons_per_atom": 5.1, "centre_eV": -2.85, "lower_mark_eV": -5.3, "upper_mark_eV": -0.9}}, "shares_within_0.3_eV_of_the_valence_band_top_percent": {"O 2p": 74, "Ni 3d": 23, "W 5d": 1, "the rest": 2}, "shares_within_0.3_eV_of_the_conduction_band_bottom_percent": {"W 5d": 65, "O 2p": 24, "Ni 3d": 2, "the rest": 8}, "shares_of_the_highest_filled_state_percent": {"O 2p": 76, "Ni 3d": 21, "W 5d": 1, "the rest": 2}, "shares_of_the_lowest_empty_state_percent": {"W 5d": 68, "O 2p": 21, "Ni 3d": 1, "the rest": 10}, "other_spins_edge_below_the_valence_band_top_eV": 0.47, "other_spins_edge_above_the_conduction_band_bottom_eV": 0.05, "top_and_bottom_have_opposite_spins": false}, "structure": {"cell": {"a": 5.097, "b": 8.807, "c": 5.082, "beta": 109.79}, "sites": [["Li", "2a", 0, 0, 0], ["Li", "2a", 0, 0.3191, 0], ["Li", "2a", 0, 0.6706, 0], ["Li", "2b", 0, 0.1622, 0.5], ["Ni", "2b", 0, 0.83, 0.5], ["W", "2b", 0, 0.4961, 0.5], ["O", "4c", 0.2289, 0.653, 0.7351], ["O", "4c", 0.2325, 0.4944, 0.2715], ["O", "4c", 0.2365, 0.343, 0.7343]], "relaxed_in": "r²SCAN+U (U = 2.4 eV on Ni and 3 eV on W)", "starting_structure": "a calculated one from the Open Quantum Materials Database"}, "ground_state": {"method": "r²SCAN+U", "program": "our DFT code", "energy_above_hull_meV_per_atom": 21, "magnetic_order": "ferromagnetic", "kind_of_order_is_decided_in_this_method": false}, "notes_on_the_results": {"notes": ["The remaining notes are on the crystal's structure and ground state.", "The magnetic order is undecided, since the lowest states are too close to rank with confidence.", "The gap depends on the order: in r²SCAN+U and on the same k-points, another state, with opposed spins and no net moment, has a gap that is 0.17 eV wider."]}, "run_times": {"this_property": ["Our DFT code, r²SCAN+U single point with density of states (12 atoms, 6×6×6 k-mesh, 2,028-point k-mesh for the density of states, spin-polarised): 1.7 min on 16 vCPUs (Intel Xeon)."]}}